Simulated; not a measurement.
{"formula": "Na3Sc3SnSe8", "space_group": "R-3m", "property": "Mössbauer parameters", "of": {"nucleus": "119Sn"}, "method": {"name": "r²SCAN+rVV10", "program": "dft", "known_error": "In our tests its isomer shifts missed 27 measured ones by 0.12 mm/s on average, and its splittings were typically a quarter off, and too large for tin(II)."}, "notes": ["The parameters are for atoms at rest. Velocities are for the γ ray of 23.87 keV. The splitting has the sign of eQVzz, for the excited level's tabulated quadrupole moment Q of −132 mb (Stone, IAEA, INDC(NDS)-0833, 2021).", "The isomer shift is against CaSnO₃ or SnO₂, from the density at the nucleus by a straight line that is fitted to the measured shifts of 27 sites. How well it ranks similar crystals hasn't been tested.", "Spin–orbit coupling is left out, which can move the gradients at and beside Sn. In our tests it moved some heavy elements' by next to nothing, and Bi's in Bi₂Se₃ by over half.", "The remaining notes are on the crystal's structure and ground state.", "The ground state's two gaps alone don't show whether spin–orbit coupling has inverted the bands.", "With spin–orbit coupling a gap in r²SCAN+rVV10 is usually too narrow, unless the bands are inverted, so it needn't be nearer the real one than the gap without."], "caution": "The crystal's structure or ground state is in some doubt; see the notes after the results.", "structure": {"cell": {"a": 7.78, "c": 20.686}, "sites": [["Na", "9d", 0.5, 0, 0.5], ["Sc", "9e", 0.5, 0, 0], ["Sn", "3a", 0, 0, 0], ["Se", "6c", 0, 0, 0.2601], ["Se", "18h", 0.1664, 0.8336, 0.5925]], "relaxed_in": "r²SCAN+rVV10", "starting_structure": "a calculated one from the Alexandria database"}, "values": {"sites": {"Sn": {"isomer_shift_mm_per_s": 1.34, "quadrupole_splitting_mm_per_s": 0.18, "Vzz_1e21_V_per_m2": -2.16, "asymmetry": 0, "Vzz_axis": "along c"}}}, "ground_state": {"method": "r²SCAN+rVV10", "program": "dft", "energy_above_hull_meV_per_atom": 18, "magnetic_order": "none"}, "notes_on_the_results": {"notes": ["By Löwdin's projections, Sn's valence shell holds 1.24 s and 2.07 p electrons, of which the p orbital along the axis of Vzz holds 0.71 electrons, and the two across it 0.68 each on average. These counts move charge from anions to cations, so they compare only between sites with like neighbours, and to about 0.03 electron. In our tests an imbalance of under 0.2 electron followed the gradient poorly. In a few test crystals an s electron was worth about +3.6 mm/s of shift, and a p electron −0.4.", "The remaining notes are on the crystal's structure and ground state.", "In r²SCAN+rVV10, a gap as narrow as this crystal's is often half the real one, or less."]}, "run_times": {"this_property": ["r²SCAN+rVV10 single point with electric field gradients (15 atoms, 5×5×5 k-mesh): 38 s on 4 vCPUs (Intel Xeon).", "r²SCAN+rVV10 single point (15 atoms, 5×5×5 k-mesh): 51 s on 4 vCPUs (Intel Xeon).", "Together these used 5.9 vCPU-minutes."]}}